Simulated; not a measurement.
{"formula": "CuPtS4", "space_group": "C2/c", "property": "electric field gradients and quadrupole couplings", "method": {"name": "r²SCAN+rVV10", "program": "dft", "known_error": "In our tests on 74 crystals, none a known magnet or with a U, 83 quadrupole couplings lay typically 10% from the measured ones, but small ones can be far off, and in four salts with nearly degenerate d orbitals Fe's Mössbauer splittings were mostly 1.6 to 3 times too large."}, "notes": ["The gradients are for atoms at rest. Vzz is the tensor's principal value of largest size. A coupling is the size of eQVzz/h, for the isotope's tabulated quadrupole moment Q (Stone, IAEA, INDC(NDS)-0833, 2021). A site's number counts its element's sites in the structure's order.", "Spin–orbit coupling is left out, which can move the gradients at and beside Pt. In our tests it moved some heavy elements' by next to nothing, and Bi's in Bi₂Se₃ by over half.", "The gradients are those of the magnetic state, whose order, uneven filling of the orbitals or slight distortion can give a site a gradient or an asymmetry that the structure's symmetry forbids. Where it makes a site's atoms differ, the largest is given. An NQR line leaves out the hyperfine field of that order, which would split it."], "caution": "Some of these results are doubtful; see the notes after them.", "values": {"sites": {"Cu": {"Vzz_1e21_V_per_m2": -0.42, "asymmetry": 0.25, "Vzz_axis": "at 44° to its shortest bond (to S)", "isotope": "63Cu", "quadrupole_coupling_size_MHz": 2.24, "highest_NQR_line_MHz": 1.13}, "Pt": {"Vzz_1e21_V_per_m2": null}, "S1": {"Vzz_1e21_V_per_m2": 20.0, "asymmetry": 0.54, "isotope": "33S", "quadrupole_coupling_size_MHz": 33.5, "highest_NQR_line_MHz": 17.5}, "S2": {"Vzz_1e21_V_per_m2": 19.4, "asymmetry": 0.61, "isotope": "33S", "quadrupole_coupling_size_MHz": 32.6, "highest_NQR_line_MHz": 17.3}}}, "structure": {"cell": {"a": 12.09, "b": 8.763, "c": 5.447, "beta": 115.51}, "sites": [["Cu", "4e", 0, 0.2206, 0.25], ["Pt", "4c", 0.25, 0.25, 0], ["S", "8f", 0.0695, 0.1413, 0.9482], ["S", "8f", 0.1863, 0.309, 0.5474]], "relaxed_in": "r²SCAN+rVV10", "starting_structure": "a calculated one from the Alexandria database"}, "ground_state": {"method": "r²SCAN+rVV10", "program": "dft", "energy_above_hull_meV_per_atom": 146, "magnetic_order": "antiferromagnetic"}, "notes_on_the_results": {"notes": ["In 10²¹ V/m², Vzz comes out as +10.9 (asymmetry 0.71) at Pt. That isn't given as a value, since it's what is left of large parts that cancel, on which our codes have disagreed.", "By Löwdin's projections, Cu's d orbitals hold 9.63 electrons, and dxy + dx²−y² − (dxz + dyz)/2 − dz² is +0.11, with z along the axis of Vzz. These counts move charge from anions to cations, so they compare only between sites with like neighbours, and to about 0.03 electron. A positive imbalance makes Vzz more positive, but uneven p orbitals, which aren't counted, often outweigh it.", "At S1 and S2, a coarser mesh of k-points may change the gradient by up to a quarter, or by 0.04 × 10²¹ V/m² where it is small.", "The remaining notes are on the crystal's structure and ground state.", "Only some starts reach its moments, and DFT often gives such a metal moments that the real one lacks, so this one's may not be real.", "The ground state's bands, in r²SCAN+rVV10, touch or overlap only slightly, and that functional can close a real gap."]}, "run_times": {"this_property": ["r²SCAN+rVV10 single point with electric field gradients, 2 runs (12 atoms, spin-polarised): 61 s (320 k-points) and 1.9 min (792 k-points) on 16 vCPUs (AMD EPYC).", "r²SCAN+rVV10 single point (12 atoms, 320 k-points, spin-polarised): 1.8 min on 16 vCPUs (AMD EPYC).", "Together these used 75 vCPU-minutes."]}}